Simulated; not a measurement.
{"formula": "KPuSe4", "space_group": "P4/nbm", "property": "effective masses", "method": {"name": "r²SCAN+rVV10 without spin–orbit coupling or phonons, as the bare bands' conductivity masses, averaged over each edge's carriers at 300 K", "program": "The DFT code and BoltzTraP2 26.3.1"}, "notes": ["A carrier's mass is the harmonic mean over directions.", "The distance to the next band is the least at one k-point, among the states within 0.1 eV of the edge.", "The masses are averaged over magnetic domains.", "The moments are held in their order, which a real crystal may have lost at 300 K. Another order, even of nearly the same energy, can halve or double a heavy mass.", "Values are capped at 50 mₑ. A heavier mass is only rough, and the interpolation's noise can make it far too light.", "In reality an actinide's 5f bands are much changed by spin–orbit coupling and by correlation, which are left out, so the figures for any edge that is made of them are only a rough guide.", "The remaining notes are on the crystal's structure and ground state.", "A partly filled 5f shell has several states in r²SCAN, and a calculation can end in one that is up to 0.1 eV per atom above the lowest, with another gap and another ranking of the magnetic orders.", "r²SCAN puts the filled 5f levels of plutonium too high and the empty ones too low, so the real gap may be much wider than r²SCAN's.", "The ground state's band edges weren't searched for again with spin–orbit coupling, so its gap with that may be too wide. The ground state's two gaps alone don't show whether spin–orbit coupling has inverted the bands.", "With spin–orbit coupling a gap in r²SCAN+rVV10 is usually too narrow, unless the bands are inverted, so it needn't be nearer the real one than the gap without.", "r²SCAN+rVV10 can choose the wrong magnetic order, or give one to a crystal that really has none."], "caution": "Some of these results are doubtful; see the notes after them.", "structure": {"origin_choice": 2, "cell": {"a": 6.301, "c": 8.214}, "sites": [["K", "2a", 0.25, 0.25, 0], ["Pu", "2b", 0.25, 0.25, 0.5], ["Se", "8m", 0.1154, 0.8846, 0.2863]], "relaxed_in": "r²SCAN+rVV10", "starting_structure": "a calculated one from the Alexandria database"}, "values": {"electron_mass_mₑ": 6.0, "electron_masses_by_direction_mₑ": {"in the ab plane": 4.0, "along c": "over 50"}, "electron_density_of_states_mass_mₑ": 10, "effective_density_of_conduction_states_at_300_K_per_cm3": 8.4e+20, "distance_to_the_next_conduction_band_of_its_spin_eV": 0.0, "hole_mass_mₑ": 7.9, "hole_masses_by_direction_mₑ": {"in the ab plane": 5.3, "along c": "over 50"}, "hole_density_of_states_mass_mₑ": 10, "effective_density_of_valence_states_at_300_K_per_cm3": 8.3e+20, "distance_to_the_next_valence_band_of_its_spin_eV": 0.0}, "ground_state": {"method": "r²SCAN+rVV10", "program": "dft", "energy_above_hull_meV_per_atom": 6, "magnetic_order": "antiferromagnetic", "kind_of_order_is_decided_in_this_method": false}, "notes_on_the_results": {"notes": ["Electrons: 4.00 mₑ in the ab plane and 970 along c, with a harmonic mean of 5.99. Their density-of-states mass, with all bands and valleys, is 10.4 mₑ. At the edge's own wavevector, the next band of its spin lies 0.15 eV higher. Among the states within 0.1 eV of the edge, that vertical distance falls to zero.", "Holes: 5.31 mₑ in the ab plane and 1000 along c, with a harmonic mean of 7.95. Their density-of-states mass, with all bands and valleys, is 10.3 mₑ. At the edge's own wavevector, the next band of its spin lies 0.16 eV lower. Among the states within 0.1 eV of the edge, that vertical distance falls to zero.", "The gap of these bands, 0.60 eV, is well under HSE06's, 1.74, so their edges may be other states than the real ones, or have other shapes.", "The magnetic cell is twice as large as the crystal's primitive cell. That folds the bands, so the next band can be the same one, brought from another wavevector.", "The remaining notes are on the crystal's structure and ground state.", "The ground state's moments on plutonium are the spins alone, without the orbital moments that spin–orbit coupling brings. The real moments on plutonium, and their order, may be quite different, or they may vanish.", "The magnetic order is undecided, since the lowest states are too close to rank with confidence.", "The gap depends on the order: in r²SCAN+rVV10 and on the same k-points, another state, with a net moment of 5.0 μB per formula unit, has a gap that is 0.17 eV narrower.", "In its magnetic order, a distortion shifts atoms by up to 0.02 Å, which is averaged out in the structure that is given."], "on_the_method": {"known_error": "We have no test on magnets or on bands as narrow as its electrons' and holes', whose masses depend strongly on the functional, and whose real carriers often hop as small polarons."}}, "run_times": {"this_property": ["r²SCAN+rVV10 single point with band energies, 7 runs (24 atoms, 54 k-points, spin-polarised): from 6.3 min (bands at 259 k-points) to 25 min (bands at 320 k-points) on 16 vCPUs, summing to 1.9 h.", "BoltzTraP2, band interpolation and Boltzmann transport (24 atoms, 20 bands, 574 irreducible k-points): 14 s on 4 vCPUs (AMD EPYC).", "Together these used 31 vCPU-hours."]}}